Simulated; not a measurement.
{"formula": "Sr2Ag5Al3", "space_group": "Ibam", "property": "plasma frequency and Fermi velocity", "method": {"name": "r²SCAN", "program": "The DFT code and BoltzTraP2 26.3.1", "known_error": "In our tests on 28 metals, its plasma frequencies missed the measured ones by 13% in the median and were mostly too high, most of all in the magnets Fe and FeSn, at 1.7 and 2.6 times the measured."}, "notes": ["BoltzTraP2 interpolated the bands from 561 irreducible k-points. The sums over the Fermi surface are at 300 K, without spin–orbit coupling. The plasma frequency is Drude's, unscreened. All electrons are taken to have one mean free path λ, which isn't calculated. Correlations that make electrons heavier are left out."], "structure": {"cell": {"a": 10.816, "b": 13.505, "c": 6.019}, "sites": [["Sr", "8j", 0.2298, 0.1387, 0], ["Ag", "4a", 0, 0, 0.25], ["Ag", "8g", 0, 0.2925, 0.25], ["Ag", "8j", 0.1753, 0.4076, 0], ["Al", "4b", 0.5, 0, 0.25], ["Al", "8j", 0.0876, 0.8549, 0]], "relaxed_in": "r²SCAN", "starting_structure": "a calculated one from the Alexandria database"}, "values": {"plasma_frequency_eV": 3.32, "rms_fermi_velocity_1e5_m_per_s": 4.99, "resistivity_times_mean_free_path_1e-16_ohm_m2": 24.6, "lowest_plasma_frequency_eV": 2.71, "highest_plasma_frequency_eV": 3.92, "resistivity_times_mean_free_path_along_best_axis_1e-16_ohm_m2": 19.2, "resistivity_times_mean_free_path_along_worst_axis_1e-16_ohm_m2": 34.3}, "ground_state": {"method": "r²SCAN", "program": "dft", "energy_above_hull_meV_per_atom": 60, "magnetic_order": "none"}, "notes_on_the_results": {"notes": ["The plasma frequency is 3.92 eV along b, 3.22 along c and 2.71 along a, with a root mean square of 3.32. On their own k-mesh, these sums have 0.37 states per eV and atom at the Fermi level.", "The resistivity times λ is 19.2 × 10⁻¹⁶ Ω m² along b, 24.6 along c and 34.3 along a, with a harmonic mean of 24.6."]}, "run_times": {"this_property": ["r²SCAN single point with band energies, 7 runs (20 atoms, 135 k-points): from 26 s (bands at 38 k-points) to 1.9 min (bands at 320 k-points) on 16 vCPUs (Intel Xeon), summing to 7.9 min.", "BoltzTraP2, band interpolation and Boltzmann transport, 4 runs (20 atoms, 8 bands): from 2 s (38 irreducible k-points) to 5 s (561 irreducible k-points) on 4 vCPUs (Intel Xeon), summing to 14 s.", "Together these used 2.1 vCPU-hours."]}}